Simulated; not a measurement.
{"formula": "HoPt", "space_group": "Pnma", "property": "electric field gradients and quadrupole couplings", "method": {"name": "r²SCAN", "program": "our DFT code", "known_error": "These runs use's own PAW data, which differ from the ground state's."}, "notes": ["The gradients are for atoms at rest. Vzz is the tensor's principal value of largest size.", "Spin–orbit coupling is left out, which can move the gradients at and beside Pt. In our tests it moved some heavy elements' by next to nothing, and Bi's in Bi₂Se₃ by over half.", "We haven't compared a gradient at Pt with measurement, so the known error doesn't cover it.", "In our tests on five metals of lanthanides with 4f in the core, each relaxed in both codes, our DFT code's and VASP's gradients at atoms other than the lanthanide and Pt differed by up to a quarter, and small ones and their asymmetries by more.", "The remaining notes are on the crystal's structure and ground state.", "Ho is calculated as trivalent, with its 4f electrons held in the core, so their moment and levels are left out. Its PAW file is pslibrary's, regenerated with an added f projector that was set by agreement with VASP.", "The ground state's values with spin–orbit coupling are our DFT code's without it, plus the changes that VASP finds in r²SCAN, since our DFT code can't add it with our PAW files that hold 4f electrons in the core."], "caution": "Some of these results are doubtful; see the notes after them.", "structure": {"cell": {"a": 6.969, "b": 4.472, "c": 5.507}, "sites": [["Ho", "4c", 0.1829, 0.25, 0.1417], ["Pt", "4c", 0.0436, 0.25, 0.6562]], "relaxed_in": "r²SCAN", "starting_structure": "a calculated one from the Materials Project"}, "values": {"sites": {"Ho": {"Vzz_1e21_V_per_m2": null}, "Pt": {"Vzz_1e21_V_per_m2": -17.6, "asymmetry": 0.82, "Vzz_axis": "along b"}}}, "ground_state": {"method": "r²SCAN", "program": "our DFT code", "energy_above_hull_meV_per_atom": null, "magnetic_order_without_4f_moments": "none"}, "notes_on_the_results": {"notes": ["In 10²¹ V/m², Vzz comes out as +8.64 (asymmetry 0.85) at Ho. That isn't given as a value, since the 4f electrons are frozen as a round shell, which leaves out their own gradient.", "By Löwdin's projections in our DFT code, Pt's d orbitals hold 9.05 electrons, and dxy + dx²−y² − (dxz + dyz)/2 − dz² is +0.03, with z along the axis of Vzz. These counts move charge from anions to cations, so they compare only between sites with like neighbours, and to about 0.03 electron. A positive imbalance makes Vzz more positive, but uneven p orbitals, which aren't counted, often outweigh it.", "The gradient at Pt is what is left of large parts that cancel.", "Where the asymmetry is near 1, Vzz's sign and axis say little.", "The remaining notes are on the crystal's structure and ground state.", "Only estimates put some other structures of this formula higher, so one may still be lower. They rest partly on a stored DFT result in VASP's r²SCAN, shifted by a fit to the scale of our DFT code's r²SCAN, and partly on a structure that a learned potential relaxed, and DFT didn't.", "We don't give the energy above the hull, which is in doubt."]}, "run_times": {"this_property": ["Our DFT code, r²SCAN single point with electric field gradients (8 atoms, 2,288 k-points): 76 s on 4 vCPUs (Intel Xeon).", "Our DFT code, r²SCAN single point with electric field gradients on a coarser k-mesh as a check (8 atoms, 1,078 k-points): 39 s on 4 vCPUs (Intel Xeon).", "Our DFT code, r²SCAN single point (8 atoms, 480 k-points): 38 s on 4 vCPUs (AMD EPYC).", "Together these used 10 vCPU-minutes."]}}